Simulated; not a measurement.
{"formula": "CaCO3", "space_group": "P321", "property": "Bader charges", "method": {"name": "r²SCAN, with Bader's analysis of the density", "program": "our DFT code", "known_error": "In our tests on over 100 crystals, our DFT code's and VASP's mean charges of an element differed by 0.01 e in the median, and by about 0.3 e at most, in perchlorates, where our DFT code's match a calculation with all the electrons."}, "notes": ["A Bader charge is not an oxidation state: in a salt it's usually smaller, and in an alloy it also counts how the atoms share the space.", "Our own script averages the atoms' charges, and gives any maximum of the density on a bond between two like atoms of a non-metal or metalloid to those atoms.", "The remaining notes are on the crystal's structure and ground state.", "The gap in r²SCAN is typically 20 to 30% too narrow, by our tests."], "values": {"mean_charges_e": {"Ca": 1.67, "C": 2.37, "O": -1.35}, "mean_basin_volumes_Å3": {"Ca": 12.1, "C": 3.3, "O": 15.4}}, "structure": {"cell": {"a": 4.978, "c": 8.618}, "sites": [["Ca", "1a", 0, 0, 0], ["Ca", "2d", "1/3", "2/3", 0.3347], ["C", "1b", 0, 0, 0.5], ["C", "2d", "1/3", "2/3", 0.8296], ["O", "3f", 0.7417, 0, 0.5], ["O", "6g", 0.077, 0.4063, 0.8297]], "relaxed_in": "r²SCAN", "starting_structure": "a calculated one from the Materials Project"}, "ground_state": {"method": "r²SCAN", "program": "our DFT code", "energy_above_hull_meV_per_atom": 8, "magnetic_order": "none"}, "notes_on_the_results": {"notes": ["The remaining notes are on the crystal's structure and ground state.", "The crystal's relaxation began in space group C2 with 15 atoms in the primitive cell, and ended within 0.03 Å of the higher symmetry of space group P321.", "The crystal lies 8 meV per atom above another structure of this formula, a measured one (COD 9000965) in space group R-3c."]}, "run_times": {"this_property": ["Our DFT code, r²SCAN single point with Bader charges (15 atoms, 216 k-points): 7 s on 16 vCPUs (AMD EPYC)."]}}